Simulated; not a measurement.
{"formula": "Ag3SbS3", "space_group": "R3c", "property": "electric field gradients and quadrupole couplings", "method": {"name": "r²SCAN+rVV10", "program": "dft", "known_error": "In our tests on 74 crystals, 83 quadrupole couplings of various elements lay typically 10% from the measured ones, and within 25% four times in five, though small ones can be far off."}, "notes": ["The gradients are for atoms at rest. Vzz is the tensor's principal value of largest size. A coupling is the size of eQVzz/h, for the isotope's tabulated quadrupole moment Q (Stone, IAEA, INDC(NDS)-0833, 2021).", "Spin–orbit coupling is left out, which can move the gradients at and beside Sb. In our tests it moved some heavy elements' by next to nothing, and Bi's in Bi₂Se₃ by over half.", "The remaining notes are on the crystal's structure and ground state.", "A real form can lie above another if it is made at high pressure or temperature. DFT can also misrank two forms, as r²SCAN puts rutile above anatase, and hcp Co above bcc.", "r²SCAN+rVV10 puts Cu's and Ag's filled d levels too high, so such a compound's gap is typically 0.6 to 1.1 eV too narrow, and can close."], "caution": "The crystal's structure or ground state is in some doubt; see the notes after the results.", "values": {"sites": {"Ag": {"Vzz_1e21_V_per_m2": -15.7, "asymmetry": 0.66}, "Sb": {"Vzz_1e21_V_per_m2": -22.5, "asymmetry": 0.0, "Vzz_axis": "along c", "isotope": "121Sb", "quadrupole_coupling_size_MHz": 296, "highest_NQR_line_MHz": 88.8}, "S": {"Vzz_1e21_V_per_m2": 9.06, "asymmetry": 0.09, "isotope": "33S", "quadrupole_coupling_size_MHz": 15.2, "highest_NQR_line_MHz": 7.61}}}, "structure": {"cell": {"a": 10.848, "c": 9.029}, "sites": [["Ag", "18b", 0.0858, 0.3784, 0], ["Sb", "6a", 0, 0, 0.5259], ["S", "18b", 0.1004, 0.2253, 0.6674]], "relaxed_in": "r²SCAN+rVV10", "starting_structure": "a calculated one from the Materials Project"}, "ground_state": {"method": "r²SCAN+rVV10", "program": "dft", "energy_above_hull_meV_per_atom": 15, "magnetic_order": "none"}, "notes_on_the_results": {"notes": ["By Löwdin's projections, Sb's p orbital along the axis of Vzz holds 1.02 electrons, and the two across it 0.77 each on average. These counts move charge from anions to cations, so they compare only between sites with like neighbours, and to about 0.03 electron. In our tests such counts followed large changes of a gradient, but not always those of about 10%.", "The remaining notes are on the crystal's structure and ground state.", "The crystal's relaxation moved far from the starting structure.", "The crystal lies 15 meV per atom above another structure of this formula, a measured one (COD 9009268) in space group P2_1/c."]}, "run_times": {"this_property": ["r²SCAN+rVV10 single point with electric field gradients (14 atoms, 144 k-points): 23 s on 4 vCPUs (AMD EPYC).", "r²SCAN+rVV10 single point (14 atoms, 144 k-points): 32 s on 4 vCPUs (AMD EPYC).", "Together these used 3.7 vCPU-minutes."]}}